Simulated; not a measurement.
{"formula": "SrMg3SiN4", "space_group": "I4_1/a", "property": "relaxed structure and ground state", "method": {"name": "LDA", "program": "dft", "in_general": "The crystal is relaxed with density functional theory in a plane-wave PAW code, using LDA, the local density approximation, with spin. DFT starts from a learned potential's guess (PET-MAD or PET-OMat) where that lies near the starting structure, and from the starting structure too where the guess goes far. A few collinear magnetic orders are tried wherever a moment survives, and the relaxation keeps the starting symmetry unless such an order lowers it. All this is at 0 K, for perfectly ordered crystals, without zero-point energy, spin–orbit coupling, a Hubbard U or long-range dispersion forces.", "caveats": ["Its PAW files were made for PBE, and in tests two programs' LDA formation energies typically differed by 0.01 eV per atom, and by 0.02 in oxides."]}, "structure": {"origin_choice": 2, "cell": {"a": 11.388, "c": 13.402}, "sites": [["Sr", "16f", 0.2392, 0.0133, 0.3278], ["Mg", "16f", 0.0026, 0.3892, 0.8204], ["Mg", "16f", 0.02, 0.4101, 0.5603], ["Mg", "16f", 0.0268, 0.4051, 0.0622], ["Si", "16f", 0.0358, 0.4272, 0.3059], ["N", "16f", 0.044, 0.0961, 0.4169], ["N", "16f", 0.0546, 0.0754, 0.1995], ["N", "16f", 0.0815, 0.0754, 0.6858], ["N", "16f", 0.0936, 0.0851, 0.949]], "relaxed_in": "LDA", "starting_structure": "a measured one from the Crystallography Open Database", "before_relaxation": {"space_group": "I4_1/a", "origin_choice": 2, "cell": {"a": 11.495, "c": 13.512}, "sites": [["Sr", "16f", 0.2409, 0.0068, 0.3196], ["Mg", "16f", 0.0063, 0.3931, 0.8193], ["Mg", "16f", 0.0213, 0.4104, 0.5607], ["Mg", "16f", 0.0249, 0.4056, 0.0623], ["Si", "16f", 0.0331, 0.4247, 0.3075], ["N", "16f", 0.0473, 0.0947, 0.4196], ["N", "16f", 0.0554, 0.0783, 0.1985], ["N", "16f", 0.0786, 0.0765, 0.6862], ["N", "16f", 0.0904, 0.0852, 0.9469]]}}, "values": {"volume_Å3_per_atom": 12.07, "density_g_per_cm3": 3.74, "formation_energy_eV_per_atom": -1.29, "band_gap_eV": 2.79, "least_direct_gap_eV": 3.13, "magnetic_order": "none"}, "measured": ["Measured at an unlisted temperature: a = 11.495 Å and c = 13.512 Å (Schmiechen et al., Chemistry of Materials, 2014; COD 4001936). The relaxed volume is 2.6% smaller. In the measured cell, the relaxed fractional coordinates put every atom within 0.14 Å of its measured place."], "notes_on_the_results": {"notes": ["Relaxed SrMg₃SiN₄: space group I4_1/a, 72 atoms in the primitive cell, 12.07 Å³ per atom, 3.74 g/cm³", "Neighbours: Sr has 8 N (7 at 2.61 to 2.97 and 1 at 3.44 Å), 7 Mg at 3.14 to 3.36 Å, 3 Si (1 at 3.17, 1 at 3.20 and 1 at 3.22 Å) and 2 Sr at 3.36 Å [2 more N at 3.68 to 3.71 Å]. Mg1 has 5 N (4 at 2.04 to 2.22 and 1 at 2.75 Å) and 1 Si at 2.73 Å. Mg2 has 4 N at 1.98 to 2.16 Å [MgN₄, with angles of 83 to 125°]. Mg3 has 4 N at 2.04 to 2.19 Å [MgN₄, with angles of 97 to 122°]. Si has 4 N (1 at 1.75, 2 at 1.76 and 1 at 1.77 Å) [SiN₄ tetrahedron, angles 104 to 117°]. N1 has 1 Si at 1.76 Å, 4 Mg (3 at 2.04 to 2.16 and 1 at 2.75 Å) and 2 Sr at 2.69 and 3.44 Å. N2 and N4 have 1 Si at 1.75 to 1.76 Å, 3 Mg at 2.04 to 2.22 Å and 2 Sr at 2.61 to 2.81 Å. N3 has 1 Si at 1.77 Å, 3 Mg (1 at 1.98, 1 at 2.05 and 1 at 2.08 Å) and 2 Sr at 2.63 and 2.97 Å. The shortest Mg–Mg distance is 2.65 Å and Mg–Si 2.66 Å.", "Formation energy: −1.290 eV per atom, from fcc Sr (space group Fm-3m), hcp Mg (space group P6_3/mmc), Si (space group Fd-3m) and N₂ molecules.", "Magnetism: no moments survive from a start with parallel spins.", "Band gap (LDA): 2.79 eV, indirect, from a point near k = (0, 0, 0.83) to Γ. The least direct gap is 3.13 eV, at Γ. Here k is in the reciprocal axes of the conventional cell."]}, "run_times": {"this_calculation": ["The learned potential PET-MAD, first guess at the structure, which DFT may not use (72 atoms): 14 s on 4 vCPUs (AMD EPYC).", "LDA single point, 2 runs (72 atoms): 21 s (16 k-points, spin-polarised) and 33 s (4×4×4 k-mesh) on 16 vCPUs.", "LDA relaxation (72 atoms, 16 k-points, 6 steps): 32 s on 16 vCPUs (AMD EPYC).", "LDA single point with band energies, 3 runs (72 atoms, 16 k-points): from 14 s (bands at 6 k-points) to 24 s (bands at 14 k-points) on 16 vCPUs (AMD EPYC), summing to 59 s.", "Together these used 40 vCPU-minutes."]}}